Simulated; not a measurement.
{"formula": "Ca2Pd6Sn", "space_group": "P-3m1", "property": "Bader charges", "method": {"name": "r²SCAN, with Bader's analysis of the density", "program": "our DFT code", "known_error": "In our tests on over 100 crystals, our DFT code's and VASP's mean charges of an element differed by 0.01 e in the median, and by about 0.3 e at most, in perchlorates, where our DFT code's match a calculation with all the electrons."}, "notes": ["A Bader charge is not an oxidation state: in a salt it's usually smaller, and in an alloy it also counts how the atoms share the space.", "Our own script averages the atoms' charges, and gives any maximum of the density on a bond between two like atoms of a non-metal or metalloid to those atoms.", "Electrons between the atoms, as in an electride, count as an atom's unless the density has a maximum there.", "The values leave out spin–orbit coupling."], "structure": {"cell": {"a": 5.718, "c": 6.026}, "sites": [["Ca", "2d", "1/3", "2/3", 0.169], ["Pd", "6i", 0.1744, 0.8256, 0.6788], ["Sn", "1a", 0, 0, 0]], "relaxed_in": "r²SCAN", "starting_structure": "a calculated one from the Alexandria database"}, "values": {"mean_charges_e": {"Ca": 1.41, "Pd": -0.56, "Sn": 0.55}, "mean_basin_volumes_Å3": {"Ca": 13.3, "Pd": 20.8, "Sn": 18.9}}, "ground_state": {"method": "r²SCAN", "program": "our DFT code", "energy_above_hull_meV_per_atom": 60, "magnetic_order": "none"}, "run_times": {"this_property": ["Our DFT code, r²SCAN single point with Bader charges (9 atoms, 600 k-points): 31 s on 4 vCPUs (Intel Xeon)."]}}